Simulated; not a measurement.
{"series": "The ions of IrFₙCl2, in the gas", "what_changes": "the number of F ligands, n", "about": "These values are gathered from the members' own records, and the series may have further members that aren't given here. A pair of members is compared in the methods that have both. The methods disagree on it if two put it in opposite orders, each by more than any stated margin, and it's otherwise too close to tell if one is within that margin. Signs are counted likewise. A percentage is null where the mean size is within the margin. Agreement between methods doesn't show that they're right.", "quantities": [{"quantity": "the vertical ionisation energy, in eV", "methods_and_checks": ["Single points in PySCF, in a triple-zeta basis with diffuse functions (quadruple zeta for CCSD(T)), on ωB97X-D3(BJ) structures, with a shared spin–orbit shift and, unless the value is vertical, zero-point energy. A member may never have been made. The check that follows covers only the members that are marked as within it. On 24 measured vertical ionisation energies of transition metals' compounds (d⁰ and d¹⁰ halides and oxides, metallocenes and two carbonyls), ωB97M-V is off by a mean of 0.22 eV (2.3%), which passes the limit of 5% that was set beforehand, as do its trends."], "members": [{"member": "IrCl2", "ωB97M-V": 10.1, "PBE0-D3(BJ)": 9.8, "r²SCAN-D4": 9.73, "B2GP-PLYP-D3(BJ)": 9.91, "CCSD(T)": 10.0}, {"member": "IrFCl2", "ωB97M-V": 10.23, "PBE0-D3(BJ)": 10.01, "r²SCAN-D4": 9.75, "B2GP-PLYP-D3(BJ)": 9.98, "CCSD(T)": 10.11}, {"member": "IrF2Cl2", "note": "In ωB97M-V, IrF2Cl2⁺ at the neutral's structure is a mixture of spins (⟨S²⟩ is 2.58, against 2.00 for a pure triplet), and no energy is corrected for that. In r²SCAN-D4, IrF2Cl2⁺ at the neutral's structure slid away from the electronic state that it started in.", "ωB97M-V": 11.43, "PBE0-D3(BJ)": 11.25, "r²SCAN-D4": 10.76, "B2GP-PLYP-D3(BJ)": 11.55, "CCSD(T)": 11.36}], "agreement": {"margin": 0.05, "all methods": {"on_each_member's_sign": {"agree": 3, "disagree": 0}, "on_each_pair's_order": {"agree": 2, "disagree": 0, "too_close_to_tell": 1}}, "PBE0-D3(BJ) against ωB97M-V": {"on_each_member's_sign": {"agree": 3, "disagree": 0}, "on_each_pair's_order": {"agree": 3, "disagree": 0}, "mean_difference": -0.233, "mean_absolute_difference_as_percent_of_the_mean_size": 2.2, "mean_absolute_difference_in_changes_between_members_as_percent_of_their_mean_size": 9.0}, "r²SCAN-D4 against ωB97M-V": {"on_each_member's_sign": {"agree": 3, "disagree": 0}, "on_each_pair's_order": {"agree": 2, "disagree": 0, "too_close_to_tell": 1}, "mean_difference": -0.507, "mean_absolute_difference_as_percent_of_the_mean_size": 4.8, "mean_absolute_difference_in_changes_between_members_as_percent_of_their_mean_size": 22.6}, "B2GP-PLYP-D3(BJ) against ωB97M-V": {"on_each_member's_sign": {"agree": 3, "disagree": 0}, "on_each_pair's_order": {"agree": 3, "disagree": 0}, "mean_difference": -0.107, "mean_absolute_difference_as_percent_of_the_mean_size": 1.8, "mean_absolute_difference_in_changes_between_members_as_percent_of_their_mean_size": 27.8}, "CCSD(T) against ωB97M-V": {"on_each_member's_sign": {"agree": 3, "disagree": 0}, "on_each_pair's_order": {"agree": 3, "disagree": 0}, "mean_difference": -0.0967, "mean_absolute_difference_as_percent_of_the_mean_size": 0.9, "mean_absolute_difference_in_changes_between_members_as_percent_of_their_mean_size": 3.8}}}, {"quantity": "the adiabatic ionisation energy, in eV", "methods_and_checks": ["Single points in PySCF, in a triple-zeta basis with diffuse functions (quadruple zeta for CCSD(T)), on ωB97X-D3(BJ) structures, with a shared spin–orbit shift and, unless the value is vertical, zero-point energy. A member may never have been made. Each ion has the lowest form that any start reached. Other isomers weren't searched for, and may lie lower. The check that follows covers only the members that are marked as within it. On 23 measured adiabatic ionisation energies of transition metals' compounds (small oxides, carbonyls, Cp compounds and three monofluorides), ωB97M-V is off by a mean of 0.22 eV (2.9%), which passes the limit of 5% that was set beforehand, as do its trends."], "members": [{"member": "IrCl2", "ωB97M-V": 10.08, "PBE0-D3(BJ)": 9.77, "r²SCAN-D4": 9.72, "B2GP-PLYP-D3(BJ)": 9.89, "CCSD(T)": 9.98}, {"member": "IrFCl2", "note": "The methods disagree on the spin of IrFCl2⁺: the quartet is lower in r²SCAN-D4, by up to 0.03 eV. The relaxed IrFCl2⁺ is taken as the doublet in every method.", "ωB97M-V": 9.94, "PBE0-D3(BJ)": 9.76, "r²SCAN-D4": 9.55, "B2GP-PLYP-D3(BJ)": 9.67, "CCSD(T)": 9.82}, {"member": "IrF2Cl2", "note": "The methods disagree on the spin of IrF2Cl2⁺: the triplet is lower in PBE0-D3(BJ) and r²SCAN-D4, by up to 0.06 eV. The relaxed IrF2Cl2⁺ is taken as the singlet in every method.", "ωB97M-V": 10.71, "PBE0-D3(BJ)": 10.65, "r²SCAN-D4": 10.59, "B2GP-PLYP-D3(BJ)": 10.52, "CCSD(T)": 10.68}], "agreement": {"margin": 0.05, "all methods": {"on_each_member's_sign": {"agree": 3, "disagree": 0}, "on_each_pair's_order": {"agree": 2, "disagree": 0, "too_close_to_tell": 1}}, "PBE0-D3(BJ) against ωB97M-V": {"on_each_member's_sign": {"agree": 3, "disagree": 0}, "on_each_pair's_order": {"agree": 2, "disagree": 0, "too_close_to_tell": 1}, "mean_difference": -0.183, "mean_absolute_difference_as_percent_of_the_mean_size": 1.8, "mean_absolute_difference_in_changes_between_members_as_percent_of_their_mean_size": 32.5}, "r²SCAN-D4 against ωB97M-V": {"on_each_member's_sign": {"agree": 3, "disagree": 0}, "on_each_pair's_order": {"agree": 3, "disagree": 0}, "mean_difference": -0.29, "mean_absolute_difference_as_percent_of_the_mean_size": 2.8, "mean_absolute_difference_in_changes_between_members_as_percent_of_their_mean_size": 35.1}, "B2GP-PLYP-D3(BJ) against ωB97M-V": {"on_each_member's_sign": {"agree": 3, "disagree": 0}, "on_each_pair's_order": {"agree": 3, "disagree": 0}, "mean_difference": -0.217, "mean_absolute_difference_as_percent_of_the_mean_size": 2.1, "mean_absolute_difference_in_changes_between_members_as_percent_of_their_mean_size": 10.4}, "CCSD(T) against ωB97M-V": {"on_each_member's_sign": {"agree": 3, "disagree": 0}, "on_each_pair's_order": {"agree": 3, "disagree": 0}, "mean_difference": -0.0833, "mean_absolute_difference_as_percent_of_the_mean_size": 0.8, "mean_absolute_difference_in_changes_between_members_as_percent_of_their_mean_size": 11.7}}}, {"quantity": "the adiabatic electron affinity, in eV", "methods_and_checks": ["Single points in PySCF, in a triple-zeta basis with diffuse functions (quadruple zeta for CCSD(T)), on ωB97X-D3(BJ) structures, with a shared spin–orbit shift and, unless the value is vertical, zero-point energy. A member may never have been made. Each ion has the lowest form that any start reached. Other isomers weren't searched for, and may lie lower. The check that follows covers only the members that are marked as within it. On 36 measured adiabatic electron affinities of transition metals' compounds (mostly oxides and carbonyls, with only two halides), ωB97M-V is off by a mean of 0.20 eV (9.8%), which passes the limit of 12% that was set beforehand, as do its trends."], "members": [{"member": "IrCl2", "ωB97M-V": 3.04, "PBE0-D3(BJ)": 2.94, "r²SCAN-D4": 2.88, "B2GP-PLYP-D3(BJ)": 3.06, "CCSD(T)": 3.06}, {"member": "IrFCl2", "ωB97M-V": 3.4, "PBE0-D3(BJ)": 3.15, "r²SCAN-D4": 2.99, "B2GP-PLYP-D3(BJ)": 3.27, "CCSD(T)": 3.34}, {"member": "IrF2Cl2", "ωB97M-V": 4.64, "PBE0-D3(BJ)": 4.32, "r²SCAN-D4": 4.04, "B2GP-PLYP-D3(BJ)": 4.45, "CCSD(T)": 4.58}], "agreement": {"margin": 0.05, "all methods": {"on_each_member's_sign": {"agree": 3, "disagree": 0}, "on_each_pair's_order": {"agree": 3, "disagree": 0}}, "PBE0-D3(BJ) against ωB97M-V": {"on_each_member's_sign": {"agree": 3, "disagree": 0}, "on_each_pair's_order": {"agree": 3, "disagree": 0}, "mean_difference": -0.223, "mean_absolute_difference_as_percent_of_the_mean_size": 6.0, "mean_absolute_difference_in_changes_between_members_as_percent_of_their_mean_size": 13.7}, "r²SCAN-D4 against ωB97M-V": {"on_each_member's_sign": {"agree": 3, "disagree": 0}, "on_each_pair's_order": {"agree": 3, "disagree": 0}, "mean_difference": -0.39, "mean_absolute_difference_as_percent_of_the_mean_size": 10.6, "mean_absolute_difference_in_changes_between_members_as_percent_of_their_mean_size": 27.5}, "B2GP-PLYP-D3(BJ) against ωB97M-V": {"on_each_member's_sign": {"agree": 3, "disagree": 0}, "on_each_pair's_order": {"agree": 3, "disagree": 0}, "mean_difference": -0.1, "mean_absolute_difference_as_percent_of_the_mean_size": 3.1, "mean_absolute_difference_in_changes_between_members_as_percent_of_their_mean_size": 13.1}, "CCSD(T) against ωB97M-V": {"on_each_member's_sign": {"agree": 3, "disagree": 0}, "on_each_pair's_order": {"agree": 3, "disagree": 0}, "mean_difference": -0.0333, "mean_absolute_difference_as_percent_of_the_mean_size": 1.3, "mean_absolute_difference_in_changes_between_members_as_percent_of_their_mean_size": 5.0}}}, {"quantity": "the peak of the total cross section for ionisation by electrons, in Å²", "methods_and_checks": ["The binary-encounter-Bethe (BEB) model, on PySCF's Hartree–Fock orbitals with its threshold moved to DFT's ionisation energy, or on G₀W₀'s levels from ωB97X-D3(BJ). Both have core potentials beyond Ne. On 1 measured peak cross section of a transition metal's compound, BEB on Hartree–Fock's levels is off by 0.30 Å² (2.0%), but that is too few to judge."], "members": [{"member": "IrCl2", "BEB on Hartree–Fock's levels": 10.7, "BEB on G₀W₀'s levels": 12.7}, {"member": "IrFCl2", "BEB on Hartree–Fock's levels": 11.1, "BEB on G₀W₀'s levels": 13.5}, {"member": "IrF2Cl2", "BEB on Hartree–Fock's levels": 11.4, "BEB on G₀W₀'s levels": 14.0}], "agreement": {"BEB on G₀W₀'s levels against BEB on Hartree–Fock's levels": {"on_each_member's_sign": {"agree": 3, "disagree": 0}, "on_each_pair's_order": {"agree": 3, "disagree": 0}, "mean_difference": 2.33, "mean_absolute_difference_as_percent_of_the_mean_size": 21.1, "mean_absolute_difference_in_changes_between_members_as_percent_of_their_mean_size": 85.7}}}, {"quantity": "the mean static electronic polarisability, in Å³", "methods_and_checks": ["ωB97M-V without its VV10 term, in PySCF, with all electrons in x2c-TZVPPall and diffuse functions. The polarisability is the electronic part alone, from the dipole in small static fields. The check that follows covers only the members that are marked as within it. On 16 measured polarisabilities (of hydrides, halides, three metallocenes and OsO4), ωB97M-V is off by a mean of 0.31 Å³ (3.6%), which passes the limit of 6% that was set beforehand, as do its trends."], "members": [{"member": "IrCl2", "ωB97M-V": 10.2}, {"member": "IrFCl2", "ωB97M-V": 10.1}, {"member": "IrF2Cl2", "ωB97M-V": 11.8}]}]}